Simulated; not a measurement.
{"formula": "YPd6Si4", "space_group": "P-6m2", "property": "electric field gradients and quadrupole couplings", "method": {"name": "r²SCAN", "program": "our DFT code", "known_error": "In our tests on 74 crystals, 83 quadrupole couplings of various elements lay typically 10% from the measured ones, and within 25% four times in five, though small ones can be far off."}, "notes": ["The gradients are for atoms at rest. Vzz is the tensor's principal value of largest size. A coupling is the size of eQVzz/h, for the isotope's tabulated quadrupole moment Q (Stone, IAEA, INDC(NDS)-0833, 2021). A site's number counts its element's sites in the structure's order."], "caution": "Some of these results are doubtful; see the notes after them.", "structure": {"cell": {"a": 7.089, "c": 3.864}, "sites": [["Y", "1a", 0, 0, 0], ["Pd", "3j", 0.534, 0.466, 0], ["Pd", "3k", 0.198, 0.802, 0.5], ["Si", "1c", "1/3", "2/3", 0], ["Si", "3k", 0.8072, 0.1928, 0.5]], "relaxed_in": "r²SCAN", "starting_structure": "a calculated one from the Alexandria database"}, "values": {"sites": {"Y": {"Vzz_1e21_V_per_m2": -4.77, "asymmetry": 0.0}, "Pd1": {"Vzz_1e21_V_per_m2": -2.62, "asymmetry": 0.41, "Vzz_axis": "at right angles to c", "isotope": "105Pd", "quadrupole_coupling_size_MHz": 41.8, "highest_NQR_line_MHz": 12.1}, "Pd2": {"Vzz_1e21_V_per_m2": -4.65, "asymmetry": 0.25, "Vzz_axis": "at right angles to c", "isotope": "105Pd", "quadrupole_coupling_size_MHz": 74.2, "highest_NQR_line_MHz": 22.0}, "Si1": {"Vzz_1e21_V_per_m2": -0.72, "asymmetry": 0.0}, "Si2": {"Vzz_1e21_V_per_m2": 2.64, "asymmetry": 0.57}}}, "ground_state": {"method": "r²SCAN", "program": "our DFT code", "energy_above_hull_meV_per_atom": 14, "magnetic_order": "none"}, "notes_on_the_results": {"notes": ["At Pd1, a coarser mesh of k-points changes the gradient by 5%.", "At Pd2, a coarser mesh of k-points changes the gradient by 5%.", "By Löwdin's projections, Pd1's d orbitals hold 9.25 electrons, and dxy + dx²−y² − (dxz + dyz)/2 − dz² is −0.06, with z along the axis of Vzz; Pd2's d orbitals hold 9.27 electrons, and dxy + dx²−y² − (dxz + dyz)/2 − dz² is +0.02, with z along the axis of Vzz. These counts move charge from anions to cations, so they compare only between sites with like neighbours, and to about 0.03 electron. A positive imbalance makes Vzz more positive, but uneven p orbitals, which aren't counted, often outweigh it.", "The gradient at Pd1 and Pd2 is what is left of large parts that cancel. In our repeats of gradients over 0.3 × 10²¹ V/m² that passed our other checks, our DFT code's and VASP's sizes differed by over a quarter at 3 of 36 sites of Pd and 12 of 55 of Pt.", "At Y, Si1 and Si2, a coarser mesh of k-points may change the gradient by up to a quarter, or by 0.04 × 10²¹ V/m² where it is small."]}, "run_times": {"this_property": ["Our DFT code, r²SCAN single point with electric field gradients, 2 runs (11 atoms): 24 s (637 k-points) and 39 s (1,377 k-points) on 4 vCPUs (AMD EPYC).", "Our DFT code, r²SCAN single point (11 atoms, 637 k-points): 39 s on 4 vCPUs (AMD EPYC).", "Together these used 6.8 vCPU-minutes."]}}